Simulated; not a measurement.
{"formula": "RhCu5Zn6", "space_group": "Cmmm", "property": "electric field gradients and quadrupole couplings", "method": {"name": "r²SCAN", "program": "dft", "known_error": "In our tests on 74 crystals, 83 quadrupole couplings of various elements lay typically 10% from the measured ones, and within 25% four times in five, though small ones can be far off."}, "notes": ["The gradients are for atoms at rest. Vzz is the tensor's principal value of largest size. A coupling is the size of eQVzz/h, for the isotope's tabulated quadrupole moment Q (Stone, IAEA, INDC(NDS)-0833, 2021). A site's number counts its element's sites in the structure's order."], "caution": "Some of these results are doubtful; see the notes after them.", "values": {"sites": {"Rh": {"Vzz_1e21_V_per_m2": -2.16, "asymmetry": 0.7}, "Cu1": {"Vzz_1e21_V_per_m2": 1.59, "asymmetry": 0.25, "Vzz_axis": "along c", "isotope": "63Cu", "quadrupole_coupling_size_MHz": 8.46, "highest_NQR_line_MHz": 4.27}, "Cu2": {"Vzz_1e21_V_per_m2": 3.2, "asymmetry": 0.06, "Vzz_axis": "along c", "isotope": "63Cu", "quadrupole_coupling_size_MHz": 17.0, "highest_NQR_line_MHz": 8.53}, "Cu3": {"Vzz_1e21_V_per_m2": 1.52, "asymmetry": 0.39, "Vzz_axis": "along c", "isotope": "63Cu", "quadrupole_coupling_size_MHz": 8.07, "highest_NQR_line_MHz": 4.13}, "Zn1": {"Vzz_1e21_V_per_m2": 2.7, "asymmetry": 0.07, "isotope": "67Zn", "quadrupole_coupling_size_MHz": 7.97, "highest_NQR_line_MHz": 2.39}, "Zn2": {"Vzz_1e21_V_per_m2": -2.77, "asymmetry": 0.31, "isotope": "67Zn", "quadrupole_coupling_size_MHz": 8.17, "highest_NQR_line_MHz": 2.41}}}, "structure": {"cell": {"a": 3.773, "b": 11.481, "c": 7.007}, "sites": [["Rh", "2a", 0, 0, 0], ["Cu", "2d", 0, 0, 0.5], ["Cu", "4i", 0, 0.329, 0], ["Cu", "4j", 0, 0.3302, 0.5], ["Zn", "4l", 0, 0.5, 0.2532], ["Zn", "8n", 0, 0.166, 0.2515]], "relaxed_in": "r²SCAN", "starting_structure": "a calculated one from the Alexandria database"}, "ground_state": {"method": "r²SCAN", "program": "dft", "energy_above_hull_meV_per_atom": 28, "magnetic_order": "none"}, "notes_on_the_results": {"notes": ["At Cu3, a coarser mesh of k-points changes the gradient by 5%.", "By Löwdin's projections, Cu1's d orbitals hold 9.82 electrons, and dxy + dx²−y² − (dxz + dyz)/2 − dz² is 0.00, with z along the axis of Vzz; Cu2's d orbitals hold 9.81 electrons, and dxy + dx²−y² − (dxz + dyz)/2 − dz² is −0.01, with z along the axis of Vzz; Cu3's d orbitals hold 9.82 electrons, and dxy + dx²−y² − (dxz + dyz)/2 − dz² is 0.00, with z along the axis of Vzz. These counts move charge from anions to cations, so they compare only between sites with like neighbours, and to about 0.03 electron. A positive imbalance makes Vzz more positive, but uneven p orbitals, which aren't counted, often outweigh it.", "At Rh, Zn1 and Zn2, a coarser mesh of k-points may change the gradient by up to a quarter, or by 0.04 × 10²¹ V/m² where it is small."]}, "run_times": {"this_property": ["r²SCAN single point with electric field gradients (12 atoms, 1,344 k-points): 26 s on 16 vCPUs (AMD EPYC).", "r²SCAN single point with electric field gradients (12 atoms, 540 k-points): 46 s on 4 vCPUs (AMD EPYC).", "r²SCAN single point (12 atoms, 540 k-points): 58 s on 4 vCPUs (AMD EPYC).", "Together these used 14 vCPU-minutes."]}}